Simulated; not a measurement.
{"formula": "Zr7Rh3", "space_group": "P6_3mc", "property": "relaxed structure and formation energy", "method": {"name": "r²SCAN", "program": "dft", "known_error": "On alloys and other crystals with few anions or none in our tests, it missed measured formation enthalpies by 0.05 eV per atom and volumes by 1.5% on average. Its competing phases and elements may have used any of our builds. Put on one zero, their energies agreed within 0.13 meV per atom in nine of ten, but about one magnetic run in fifty ended in another state."}, "notes": ["A learned potential took the relaxation's first steps, and DFT finished it. No distortion of lower symmetry was looked for, except any that an order of spins or orbitals brings, so the crystal may be unstable against one.", "The hull is built from a list of measured and predicted phases of these elements, in the same method. Most of those were relaxed by a learned potential and then loosely by DFT, which in a few left the potential's cell as it was.", "In our tests the cohesive energies of 22 transition metals missed by 0.4 eV per atom on average, and a compound carries its elements' errors in proportion.", "The states at the Fermi level are averaged over about 0.1 eV.", "A label such as Zr1 counts that element's sites, in the structure's order.", "The formation energy is relative to ω-Zr (lower in r²SCAN than its usual form) and fcc Rh.", "Our list of phases has no other structure of this formula, so none was compared."], "structure": {"cell": {"a": 9.166, "c": 5.733}, "sites": [["Zr", "2b", "1/3", "2/3", 0], ["Zr", "6c", 0.1313, 0.8687, 0.1807], ["Zr", "6c", 0.462, 0.538, 0.4766], ["Rh", "6c", 0.1895, 0.8105, 0.7339]], "relaxed_in": "r²SCAN", "before_relaxation": {"source": "a calculated one from the Alexandria database", "space_group": "P6_3mc", "cell": {"a": 9.193, "c": 5.742}, "sites": [["Zr", "2b", "1/3", "2/3", 0], ["Zr", "6c", 0.1307, 0.8693, 0.1736], ["Zr", "6c", 0.4617, 0.5383, 0.4603], ["Rh", "6c", 0.19, 0.81, 0.7254]]}}, "values": {"formation_energy_eV_per_atom": -0.532, "energy_above_hull_meV_per_atom": 0, "cohesive_energy_eV_per_atom": 6.15, "band_gap_eV": 0.0, "states_at_fermi_level_per_eV_per_atom": 0.95, "unenhanced_sommerfeld_coefficient_mJ_per_K2_per_mol_of_atoms": 2.23, "density_g_per_cm3": 7.54, "volume_Å3_per_atom": 20.86, "magnetic_order": "none", "dimensions_of_bonding": 3, "is_polar": true, "nearest_neighbours_Å": {"Zr–Rh": 2.63}, "neighbours": {"Zr1": "3 Rh at 2.75 Å and 12 Zr at 3.25 to 3.63 Å", "Zr2": "4 Rh (2 at 2.69, 1 at 2.72 and 1 at 3.30 Å) and 11 Zr at 3.28 to 3.61 Å", "Zr3": "4 Rh (2 at 2.63 and 2 at 3.21 Å, the nearest two 98° apart) and 11 Zr at 3.11 to 3.63 Å", "Rh": "9 Zr (6 at 2.63 to 2.75 and 3 at 3.21 to 3.30 Å)"}, "shortest_distances_of_other_pairs_Å": {"Rh–Rh": 3.95}, "lowest_mixture_of_other_formulas": [{"formula": "Zr2Rh", "space_group": "I4/mmm", "share_of_atoms": 0.9, "formation_energy_eV_per_atom": -0.591, "structure_is_by_analogy": true}, {"formula": "Zr", "share_of_atoms": 0.1}], "energy_above_that_mixture_meV_per_atom": 0}, "notes_on_the_results": {"notes": ["The Zr₂Rh in the mixture lies 7 meV per atom below a measured form, which is in space group I4/mcm (COD 1524522).", "The relaxed crystal is itself among the listed phases, one from Alexandria.", "No lower state came from starting with parallel or opposed spins."]}, "run_times": {"relaxation_and_ground_state": ["The learned potential PET-MAD, first guess at the structure, which DFT may not use (20 atoms): 12 s on 4 vCPUs (Intel Xeon).", "r²SCAN single point, 11 runs (20 atoms): from 30 s (36 k-points, spin-polarised) to 80 s (96 k-points, spin-polarised, light settings) on 4 vCPUs, summing to 12 min.", "r²SCAN single point, 10 runs (20 atoms): from 13 s to 41 s (both of those: 96 k-points, spin-polarised, light settings) on 16 vCPUs (AMD EPYC), summing to 4.2 min.", "r²SCAN relaxation (20 atoms, 112 k-points, 6 steps): 21 s on 16 vCPUs (AMD EPYC).", "r²SCAN single point with band energies (20 atoms, 175 k-points, bands at 76 k-points): 39 s on 16 vCPUs (Intel Xeon).", "Together these used 2.2 vCPU-hours."]}}